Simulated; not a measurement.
{"step": "CHCHC(O)CCHC* + O* → CCHC(O)CCHC* + OH*", "face": "Mo(110)", "about": "Part of a network of reactions for the thermal atomic layer deposition of Mo on itself. The slab was cut from the crystal at rev-vdW-DF2's lattice (a = 3.149 Å), and is 6.7 Å thick, with its lowest 50% of atoms held. In rev-vdW-DF2's tests of this slab with Cl, CO and an adatom, a finer k-mesh than the energies' moved an energy of adsorption by up to 0.03 eV (1.5%), a wider cell (where the site was the same) by 0.02 eV (0.8%), and more held layers by 0.02 eV (0.9%), where the percentages are of those energies' mean size. ", "method": "Plane-wave PAW DFT in our DFT code. rev-vdW-DF2 made the structures and vibrations, from starts that learned potentials proposed, and r²SCAN+rVV10, optB88-vdW and RPBE are single points on those structures. optB88-vdW is close kin to rev-vdW-DF2, so their agreement shows little, and RPBE has no dispersion, so it binds large fragments too weakly. A star marks what is adsorbed. Each fragment is alone in its cell on a clean face, where a film that grows is crowded and rough. Energies are electronic, with no zero-point energy unless they say so. The slab is Mo64, with its lowest 32 atoms held, in a cell of 1.12 nm² by 22.5 Å, with a dipole correction. Its k-mesh is 2×2 shifted for structures and 3×3 for energies, which are extrapolated from a Gaussian smearing of 0.2 eV. Each energy had a search for lower electronic states. rev-vdW-DF2's also tested for a magnet, and the other methods have spin only where it found one. Wavenumbers are with the slab held still, so by the reduced mass the stretch of a bond to one of its atoms is too low, by up to about half where that atom is much the lighter. Reactants and products are each at their lowest found, and apart, from runs that aren't among those timed here. Atoms count as bonded within 1.22 times the sum of their covalent radii plus 0.1 Å, and hollows of different stacking aren't told apart.", "search": "The learned potential PET-MAD began 18 scans and 40 guesses with the bonds half made, and refined the lowest, which it also tried at 24 other places. Another learned potential climbed from 32 copies of the lowest tops. DFT tried 2 of the lowest paths, and a lower one may exist. Moves between sites and conformers are taken to be faster than the step. One calculator jumped between all these structures, which is the likely cause of any warning on its trajectory's energy.", "known_errors": ["Against 15 barriers of small molecules on Ru, Rh, Ir and NiAl, derived from measurements (three are those of functionals that match molecular beams, one of them RPBE), the mean absolute error was 0.41 eV (46% of the mean size) in rev-vdW-DF2, 0.50 (55%) in r²SCAN+rVV10, 0.35 (39%) in optB88-vdW and 0.16 (18%) in RPBE. On average rev-vdW-DF2 put the 7 from the gas 0.56 eV (77%) too low, the 5 splittings on the surface 0.29 eV (31%) too low and the 3 recombinations 0.28 eV (22%) too high. In rev-vdW-DF2, 29 differences between them of over 0.2 eV (0.87 on average) were 58% off, and 86% had the right sign. So rev-vdW-DF2 missed our pass mark (0.2 eV and 25%, with differences under 50% off and 85% right in sign). RPBE met it. Trends between faces are barely tested. No measured case had a halogen, a precursor or a large ligand, or was on Mo or a silicide.", "A random 162 steps were searched again on PET-MAD alone, about three times as hard and from another seed. In rev-vdW-DF2 its top was over 0.1 eV lower (about 14% of a typical barrier) in 24, and that much higher in 11. Only 10 of the lower ones were converged saddles that lead to the products, and those were at most 0.5 eV lower.", "As a test of the program alone, VASP made r²SCAN+rVV10 single points on the same structures for 1099 steps of smaller fragments without spin. Its barriers differed from our DFT code's by a mean 0.004 eV (0.6% of their mean size), and by at most 0.03."], "outcome": "The top is a saddle that was converged on DFT's forces, with a negative curvature along its mode. DFT relaxations from its two sides gave the structures before and after it. Those could stop at 0.05 eV/Å, so either may be a shelf and no true minimum.", "top_above_the_reactants_eV": {"rev-vdW-DF2": 1.56, "r²SCAN+rVV10": 1.61, "optB88-vdW": 1.64, "RPBE": 1.61, "range": "0.08 eV, 5% of their mean size (0.08 eV without RPBE)"}, "reaction_energy_eV": {"rev-vdW-DF2": 0.96, "r²SCAN+rVV10": 1.02, "optB88-vdW": 0.93, "RPBE": 0.78, "range": "0.24 eV, 26% of their mean size (0.09 eV without RPBE)", "signs": "agree"}, "rates": {"about": "By transition-state theory, at kT/h over the highest in free energy of the top and the two sides, with no tunnelling, diffusion or count of equivalent paths. Where two fragments meet, a constant is per site, and is to be multiplied by both coverages. The adsorbate's atoms vibrate harmonically on a rigid slab, with imaginary modes and those under 50 cm⁻¹ raised to that, which understates the entropy of what is loosely bound.", "°C": [200, 300, 400], "forward": {"rev-vdW-DF2_zero_point_change_to_the_top_eV": -0.14, "rev-vdW-DF2_prefactor_over_the_top_at_300_°C_per_s": "1.0e+13", "log10_rate_constant_per_s": {"rev-vdW-DF2": [-2.2, 0.5, 2.4], "r²SCAN+rVV10": [-2.7, 0.1, 2.0], "optB88-vdW": [-3.1, -0.2, 1.8], "RPBE": [-2.7, 0.1, 2.0], "range": [0.9, 0.7, 0.6], "range_without_RPBE": [0.9, 0.7, 0.6]}}, "backward": {"rev-vdW-DF2_zero_point_change_to_the_top_eV": -0.16, "rev-vdW-DF2_prefactor_over_the_top_at_300_°C_per_s": "4.0e+12", "log10_rate_constant_per_s": {"rev-vdW-DF2": [7.9, 8.7, 9.3], "r²SCAN+rVV10": [7.9, 8.8, 9.4], "optB88-vdW": [6.7, 7.7, 8.5], "RPBE": [5.4, 6.7, 7.6], "range": [2.5, 2.1, 1.8], "range_without_RPBE": [1.2, 1.1, 0.9]}}}, "in_rev-vdW-DF2": {"apart": {"CHCHC(O)CCHC*": "C to 3 Mo (×2); C to 2 Mo (×4); O to 2 Mo", "O*": "O to 3 Mo", "CCHC(O)CCHC*": "C to 3 Mo (×2); C to 1 Mo (×2); C to 2 Mo (×2); O to 1 Mo", "OH*": "O to 3 Mo"}, "along_the_path": {"before": {"eV_against_the_top_on_the_structures_mesh": -1.5, "parting_C9–H10_Å": 1.11, "forming_H10–O11_Å": 2.54, "bonded": "C to 3 Mo (×2); C to 2 Mo (×4); O to 2 Mo; O to 3 Mo"}, "top": {"eV_against_the_top_on_the_structures_mesh": 0.0, "parting_C9–H10_Å": 1.59, "forming_H10–O11_Å": 1.23, "bonded": "C to 3 Mo (×2); C to 2 Mo (×4); O to 2 Mo; H to 1 Mo; O to 3 Mo"}, "after": {"eV_against_the_top_on_the_structures_mesh": -0.62, "parting_C9–H10_Å": 3.31, "forming_H10–O11_Å": 0.97, "bonded": "C to 3 Mo (×2); C to 2 Mo (×3); C to 1 Mo; O to 2 Mo; O to 3 Mo"}}, "at_the_top": {"bonds_to_the_slab_Å": {"C1–Mo(s)": [2.01, 2.1, 2.31], "C2–Mo(s)": [2.47, 2.52], "C4–Mo(s)": [2.16, 2.27], "C5–Mo(s)": [2.28, 2.65], "O6–Mo(s)": [2.09, 2.2], "C7–Mo(s)": [2.48, 2.52], "C9–Mo(s)": [2.14, 2.15, 2.25], "H10–Mo(s)": [2.03], "O11–Mo(s)": [2.1, 2.15, 2.22]}, "own_bonds_Å": {"C1–C2": 1.45, "C2–C4": 1.46, "C4–C5": 1.44, "C5–O6": 1.38, "C5–C7": 1.49, "C7–C9": 1.47, "H10–O11": 1.23}, "bader_charge_e": -3.82, "bader_charges_e": {"C1": -0.84, "C2": -0.16, "C4": -0.46, "C5": 0.38, "O6": -1.09, "C7": -0.17, "C9": -0.89, "O11": -1.13}, "work_function_eV": {"clean": 4.84, "with_it": 4.69}, "d_band_centre_of_the_bonded_atoms_when_clean_eV": -0.21, "largest_move_of_a_slab_atom_Å": 0.17, "wavenumbers_cm-1": "1524i 162 244 261 283 311 337 351 361 403 417 430 448 488 501 543 553 576 670 751 775 835 862 1041 1085 1117 1129 1210 1232 1292 1418 2961 3000", "structure_Å": "C1 0.00 0.00 1.38; C2 1.11 -0.68 2.01; H3 1.65 -0.26 2.87; C4 1.11 -2.12 1.73; C5 2.25 -2.96 1.94; O6 2.05 -4.30 1.72; C7 3.68 -2.51 2.04; H8 3.91 -1.77 2.82; C9 4.71 -3.37 1.44; H10 6.26 -3.35 1.78; O11 7.42 -3.40 1.40; Mo(s) -0.41 -1.86 0.07; Mo(s) -1.37 0.75 0.12; Mo(s) 1.42 0.78 0.03; Mo(s) 2.42 -1.65 0.08; Mo(s) 3.32 -4.49 0.07; Mo(s) 0.52 -4.33 0.14; Mo(s) 5.02 -1.78 0.03; Mo(s) 5.97 -4.48 0.11; Mo(s) 8.78 -4.41 0.08; Mo(s) 7.73 -1.80 0.08"}}, "run_times": ["a search for a fragment's poses with the learned potential PET-MAD (74 atoms): 556 s on 16 vCPUs (AMD EPYC).", "a search for a step's saddles with the learned potential PET-MAD (75 atoms): 343 s on 16 vCPUs (AMD EPYC).", "rev-vdW-DF2 search for a saddle and its ends in our DFT code, with the learned potential PET-MAD choosing the steps (75 atoms): 567 s on 16 vCPUs (AMD EPYC).", "rev-vdW-DF2 relaxation of a slab in our DFT code (64 atoms): 29 s on 16 vCPUs (AMD EPYC).", "rev-vdW-DF2 single point on a slab in our DFT code, with a search for lower electronic states, 3 runs (64 to 75 atoms): 19 to 385 s each on 16 vCPUs (AMD EPYC).", "r²SCAN+rVV10 single point on a slab in our DFT code, with a search for lower electronic states, 2 runs (64 to 75 atoms): 123 to 175 s each on 16 vCPUs (AMD EPYC).", "optB88-vdW single point on a slab in our DFT code, with a search for lower electronic states, 2 runs (64 to 75 atoms): 37 to 77 s each on 16 vCPUs (AMD EPYC).", "RPBE single point on a slab in our DFT code, with a search for lower electronic states, 2 runs (64 to 75 atoms): 32 to 48 s each on 16 vCPUs (AMD EPYC).", "searches for saddles and their ends with a learned potential, and not DFT (75 atoms): 13 s on one shared H100.", "rev-vdW-DF2 force constants of an adsorbate by finite differences in our DFT code, 2 runs (75 atoms): 455 to 687 s each on 16 vCPUs (AMD EPYC)."]}